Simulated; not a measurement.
{"formula": "Ti5NbCo4", "space_group": "P4/mmm", "property": "electric field gradients and quadrupole couplings", "method": {"name": "r²SCAN", "program": "dft", "known_error": "In our tests on 74 crystals, none a known magnet or with a U, 83 quadrupole couplings lay typically 10% from the measured ones, but small ones can be far off, and in four salts with nearly degenerate d orbitals Fe's Mössbauer splittings were mostly 1.6 to 3 times too large."}, "notes": ["The gradients are for atoms at rest. Vzz is the tensor's principal value of largest size. A coupling is the size of eQVzz/h, for the isotope's tabulated quadrupole moment Q (Stone, IAEA, INDC(NDS)-0833, 2021). A site's number counts its element's sites in the structure's order.", "The gradients are those of the magnetic state, whose order, uneven filling of the orbitals or slight distortion can give a site a gradient or an asymmetry that the structure's symmetry forbids. Where it makes a site's atoms differ, the largest is given. An NQR line leaves out the hyperfine field of that order, which would split it.", "The remaining notes are on the crystal's structure and ground state.", "r²SCAN puts the magnetic metals Cr, Fe and Co too low in energy beside many of their compounds, so one that has been made can seem unstable, most of all where that element is among its competing phases.", "r²SCAN can give a metal moments that are too large, or that the real one lacks, and can choose the wrong order."], "structure": {"cell": {"a": 2.984, "c": 15.948}, "sites": [["Ti", "1a", 0, 0, 0], ["Ti", "2g", 0, 0, 0.1874], ["Ti", "2g", 0, 0, 0.3752], ["Nb", "1d", 0.5, 0.5, 0.5], ["Co", "2h", 0.5, 0.5, 0.0936], ["Co", "2h", 0.5, 0.5, 0.2824]], "relaxed_in": "r²SCAN", "starting_structure": "a calculated one from the Alexandria database"}, "values": {"sites": {"Ti1": {"Vzz_1e21_V_per_m2": 0.06, "asymmetry": 0.0, "isotope": "49Ti", "quadrupole_coupling_size_MHz": 0.351, "highest_NQR_line_MHz": 0.075}, "Ti2": {"Vzz_1e21_V_per_m2": -0.09, "asymmetry": 0.0, "isotope": "49Ti", "quadrupole_coupling_size_MHz": 0.553, "highest_NQR_line_MHz": 0.118}, "Ti3": {"Vzz_1e21_V_per_m2": 0.72, "asymmetry": 0.0, "isotope": "49Ti", "quadrupole_coupling_size_MHz": 4.33, "highest_NQR_line_MHz": 0.927}, "Nb": {"Vzz_1e21_V_per_m2": -1.63, "asymmetry": 0.0, "Vzz_axis": "along c", "isotope": "93Nb", "quadrupole_coupling_size_MHz": 12.6, "highest_NQR_line_MHz": 2.1}, "Co1": {"Vzz_1e21_V_per_m2": 0.12, "asymmetry": 0.0, "isotope": "59Co", "quadrupole_coupling_size_MHz": 1.19, "highest_NQR_line_MHz": 0.254}, "Co2": {"Vzz_1e21_V_per_m2": -0.65, "asymmetry": 0.0, "isotope": "59Co", "quadrupole_coupling_size_MHz": 6.61, "highest_NQR_line_MHz": 1.42}}}, "ground_state": {"method": "r²SCAN", "program": "dft", "energy_above_hull_meV_per_atom": 18, "magnetic_order": "ferromagnetic"}, "notes_on_the_results": {"notes": ["By Löwdin's projections, Nb's d orbitals hold 4.55 electrons, and dxy + dx²−y² − (dxz + dyz)/2 − dz² is −0.07, with z along the axis of Vzz. These counts move charge from anions to cations, so they compare only between sites with like neighbours, and to about 0.03 electron. A positive imbalance makes Vzz more positive, but uneven p orbitals, which aren't counted, often outweigh it.", "At Ti1, Ti2, Ti3, Co1 and Co2, a coarser mesh of k-points may change the gradient by up to a quarter, or by 0.04 × 10²¹ V/m² where it is small."]}, "run_times": {"this_property": ["r²SCAN single point with electric field gradients, 2 runs (10 atoms, spin-polarised): 47 s (2,888 k-points) and 52 s (1,350 k-points) on 16 vCPUs (AMD EPYC).", "r²SCAN single point (10 atoms, 676 k-points, spin-polarised): 33 s on 16 vCPUs (AMD EPYC).", "Together these used 35 vCPU-minutes."]}}